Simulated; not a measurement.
{"formula": "Co4NiGa5", "space_group": "P4/mmm", "property": "electric field gradients and quadrupole couplings", "method": {"name": "r²SCAN", "program": "our DFT code", "known_error": "In our tests on 74 crystals, none a known magnet or with a U, 83 quadrupole couplings lay typically 10% from the measured ones, but small ones can be far off, and in four salts with nearly degenerate d orbitals Fe's Mössbauer splittings were mostly 1.6 to 3 times too large."}, "notes": ["The gradients are for atoms at rest. Vzz is the tensor's principal value of largest size. A coupling is the size of eQVzz/h, for the isotope's tabulated quadrupole moment Q (Stone, IAEA, INDC(NDS)-0833, 2021). A site's number counts its element's sites in the structure's order.", "The gradient at Ni is less sure than the known error says. In our repeats of gradients over 0.3 × 10²¹ V/m² that passed our other checks, our DFT code's and VASP's sizes differed by over a quarter at 17 of 48 sites of Ni and 12 of 44 of Ir, against 4% of all others.", "The gradients are those of the magnetic state, whose order, uneven filling of the orbitals or slight distortion can give a site a gradient or an asymmetry that the structure's symmetry forbids. Where it makes a site's atoms differ, the largest is given. An NQR line leaves out the hyperfine field of that order, which would split it.", "The remaining notes are on the crystal's structure and ground state.", "r²SCAN puts the magnetic metals Cr, Fe and Co too low in energy beside many of their compounds, so one that has been made can seem unstable, most of all where that element is among its competing phases.", "r²SCAN can give a metal moments that are too large, or that the real one lacks, and can choose the wrong order."], "caution": "Some of these results are doubtful; see the notes after them.", "values": {"sites": {"Co1": {"Vzz_1e21_V_per_m2": -1.69, "asymmetry": 0.11, "isotope": "59Co", "quadrupole_coupling_size_MHz": 17.1, "highest_NQR_line_MHz": 3.67}, "Co2": {"Vzz_1e21_V_per_m2": -1.5, "asymmetry": 0.38, "isotope": "59Co", "quadrupole_coupling_size_MHz": 15.3, "highest_NQR_line_MHz": 3.22}, "Ni": {"Vzz_1e21_V_per_m2": -0.62, "asymmetry": 0.44, "isotope": "61Ni", "quadrupole_coupling_size_MHz": 2.44, "highest_NQR_line_MHz": 1.26}, "Ga1": {"Vzz_1e21_V_per_m2": 0.75, "asymmetry": 0.28, "Vzz_axis": "at right angles to c", "isotope": "69Ga", "quadrupole_coupling_size_MHz": 3.09, "highest_NQR_line_MHz": 1.56}, "Ga2": {"Vzz_1e21_V_per_m2": -0.56, "asymmetry": 0.33, "Vzz_axis": "at right angles to c", "isotope": "69Ga", "quadrupole_coupling_size_MHz": 2.33, "highest_NQR_line_MHz": 1.19}, "Ga3": {"Vzz_1e21_V_per_m2": 0.69, "asymmetry": 0.32, "Vzz_axis": "at right angles to c", "isotope": "69Ga", "quadrupole_coupling_size_MHz": 2.87, "highest_NQR_line_MHz": 1.46}}}, "structure": {"cell": {"a": 2.862, "c": 14.33}, "sites": [["Co", "2g", 0, 0, 0.1991], ["Co", "2g", 0, 0, 0.3999], ["Ni", "1a", 0, 0, 0], ["Ga", "1d", 0.5, 0.5, 0.5], ["Ga", "2h", 0.5, 0.5, 0.1013], ["Ga", "2h", 0.5, 0.5, 0.3007]], "relaxed_in": "r²SCAN", "starting_structure": "a calculated one from the Alexandria database"}, "ground_state": {"method": "r²SCAN", "program": "our DFT code", "energy_above_hull_meV_per_atom": 16, "magnetic_order": "antiferromagnetic"}, "notes_on_the_results": {"notes": ["By Löwdin's projections, Ga1's p orbital along the axis of Vzz holds 0.80 electrons, and the two across it 0.82 each on average; Ga2's p orbital along the axis of Vzz holds 0.83 electrons, and the two across it 0.82 each on average; Ga3's p orbital along the axis of Vzz holds 0.80 electrons, and the two across it 0.82 each on average. These counts move charge from anions to cations, so they compare only between sites with like neighbours, and to about 0.03 electron. In our tests an imbalance of under 0.2 electron followed the gradient poorly.", "At Co1, Co2 and Ni, a coarser mesh of k-points may change the gradient by up to a quarter, or by 0.04 × 10²¹ V/m² where it is small.", "The remaining notes are on the crystal's structure and ground state.", "In its magnetic order, a distortion strains the crystal by up to 1.7%, which is averaged out in the structure that is given."]}, "run_times": {"this_property": ["Our DFT code, r²SCAN single point with electric field gradients, 2 runs (20 atoms, spin-polarised): 94 s (420 k-points) and 2.8 min (768 k-points) on 16 vCPUs (AMD EPYC).", "Our DFT code, r²SCAN single point (20 atoms, 432 k-points, spin-polarised): 1.9 min on 16 vCPUs (AMD EPYC).", "Together these used 1.7 vCPU-hours."]}}